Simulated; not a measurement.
{"formula": "FrCuPuSe3", "space_group": "Cmcm", "property": "magnetic ground state among collinear orders", "method": {"name": "r²SCAN+rVV10", "program": "dft", "known_error": "On compounds of Ce, Yb and the actinides in our tests, it told rightly whether a magnet has a net moment or is an antiferromagnet in 29 of 41, and gave moments to 30 of 43 that have no magnetic order."}, "notes": ["The moments are spins alone, and a site's is that within a sphere whose radius is about 0.4 of its atom's shortest bond.", "A label such as Se1 counts that element's sites, in the structure's order.", "The values with spin–orbit coupling rest on a further run, with no atom moved and the spins started along c. All the others leave it out. A small change in an actinide's spin doesn't show that the coupling matters little.", "Nearly all the compounds of Fr from which the hull is built are copies of like elements' compounds, so a missing competing phase is likelier than usual.", "A partly filled 5f shell has several states in r²SCAN, and a calculation can end in one that is up to 0.1 eV per atom above the lowest, with another gap and another ranking of the magnetic orders.", "The moments on plutonium are the spins alone, without the orbital moment, which opposes the spin and is usually as large or larger. The real moments on plutonium, and their order, may be quite different, or they may vanish. With five 5f electrons plutonium's real moment is about 1 μB at most, and with six it is zero, so a larger spin here doesn't mean a larger real moment.", "r²SCAN puts the filled 5f levels of plutonium too high and the empty ones too low, so the real gap may be much wider than r²SCAN's."], "caution": "Some of these results are doubtful; see the notes after them.", "structure": {"cell": {"a": 4.148, "b": 15.961, "c": 10.701}, "sites": [["Fr", "4c", 0, 0.2584, 0.25], ["Cu", "4c", 0, 0.5349, 0.25], ["Pu", "4a", 0, 0, 0], ["Se", "4c", 0, 0.9469, 0.25], ["Se", "8f", 0, 0.3857, 0.5581]], "relaxed_in": "r²SCAN+rVV10", "starting_structure": "a guess, made by putting other elements into another crystal's structure, with its cell estimated from like compounds, by learned potentials and a fit to DFT's volumes"}, "values": {"magnetic_order": "antiferromagnetic", "kind_of_order_is_decided_in_this_method": false, "net_moment_μB_per_formula_unit": 0.0, "site_moments_μB": {"Cu": [0.13, -0.13], "Pu": [4.28, -4.28], "Se1": [0.1, -0.1], "Se2": [0.09, -0.09]}, "with_spin_orbit": {"sizes_of_spin_moments_μB": {"Pu": 4.06}}, "without_it_on_the_same_k_points": {"sizes_of_spin_moments_μB": {"Pu": 4.28}}, "list_of_orders": [{"order": "the ground state's order (spins opposed in none of the Pu–Pu pairs at 4.15 Å, none at 5.35 Å and all at 8.25 Å)", "energy_meV_per_magnetic_atom": -0.5}, {"order": "parallel spins", "energy_meV_per_magnetic_atom": 0}, {"order": "spins opposed in half of the Pu–Pu pairs at 4.15 Å, none at 5.35 Å and 3/4 at 8.25 Å", "energy_meV_per_magnetic_atom": 8.3}, {"order": "spins opposed in none of the Pu–Pu pairs at 4.15 Å, half at 5.35 Å and all at 8.25 Å", "energy_meV_per_magnetic_atom": 14.3}, {"order": "spins opposed in none of the Pu–Pu pairs at 4.15 Å, all at 5.35 Å and all at 8.25 Å", "energy_meV_per_magnetic_atom": 27}]}, "ground_state": {"method": "r²SCAN+rVV10", "program": "dft", "energy_above_hull_meV_per_atom": 0}, "notes_on_the_results": {"notes": ["By their coarse meshes of k-points, the list's energies can be several meV off.", "The magnetic order is undecided, since the lowest states are too close to rank with confidence. One of them has a net moment of 4.0 μB per formula unit, and the values are for another. Spins are parallel out to 6.77 Å, and opposed in all of the Pu–Pu pairs at 8.25 Å and in none at 8.30 Å. The spins form alternating (010) layers, 8.0 Å apart. The pairs that Se bridges at over 140° are Pu–Se–Pu at 5.35 Å (145°), all parallel.", "This is the lowest state found from ten collinear starts. The list's distances and energies, per Pu, are from rougher runs with fewer k-points, on the structure relaxed from parallel spins. With the full k-points, and relaxed only where that promised a gain, this state lies 0.5 meV per Pu below parallel spins. Relaxing this order promised next to no gain, so its structure is the one to which the parallel start relaxed. The list leaves out further states, from +17.9 up.", "The ground state's band edges weren't searched for again with spin–orbit coupling, so its gap with that may be too wide."]}}